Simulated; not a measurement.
{"formula": "ZnScInS4", "space_group": "Imma", "property": "phonon spectrum", "method": {"name": "harmonic phonons by finite displacements in r²SCAN", "program": "The DFT code for the forces and phonopy 4.13 for the interpolation, with our own scripts for the force constants and sums", "known_error": "In our tests of r²SCAN on insulators without moments, the highest optical frequency at Γ, without any longitudinal shift, was typically 1.3% from the measured one (91 crystals) and the entropy at 298 K 1.2% (62), with nine in ten within about 6 and 4%, but one soft polar mode was 30% too low."}, "notes": ["The force constants are from frozen waves at 5 distinct wavevectors, on a superlattice that is at least 14 Å across.", "The LO–TO splitting is from Born charges and ε∞ found by perturbation theory with r²SCAN.", "The optical frequencies at Γ are without the shift of the longitudinal modes.", "The sums over the modes are given whether or not the crystal survives to each temperature, and leave out anharmonicity and thermal expansion.", "An instability between the calculated wavevectors could be missed, as could a weak one to a uniform strain.", "The Debye temperature is that of a Debye spectrum with the same mean frequency, and can lie far from the usual one, which rests on the sound waves.", "The dispersion's lines are in the reciprocal axes of the conventional cell, and run from Γ up to the wave that doubles the primitive cell. A point with * is interpolated, which is least sure for the lowest branches, and can make a real mode imaginary. At ζ = 0 the longitudinal modes have their shift for that direction.", "Wavevectors q are in the reciprocal axes of the conventional cell.", "The remaining notes are on the crystal's structure and ground state.", "The gap in r²SCAN is typically 20 to 30% too narrow, by our tests."], "values": {"has_imaginary_modes": false, "highest_frequency_cm-1": 389, "optical_frequencies_at_gamma_cm-1": [55, 63, 79, 82, 96, 97, 99, 123, 124, 127, 129, 178, 188, 190, 197, 199, 201, 202, 206, 221, 230, 231, 235, 240, 246, 248, 251, 254, 262, 280, 282, 305, 309, 309, 317, 326, 332, 361, 363], "highest_longitudinal_frequency_at_gamma_cm-1": 386, "frequencies_at_zone_boundary_cm-1": {"q = (1/2, 0, 1/2)": [51, 55, 60, 76, 76, 78, 89, 89, 100, 100, 124, 147, 169, 172, 173, 174, 185, 189, 195, 197, 201, 218, 227, 227, 232, 242, 242, 245, 267, 272, 273, 274, 284, 287, 302, 302, 308, 309, 342, 345, 357, 370], "q = (0, 1/2, 1/2)": [53, 54, 60, 63, 76, 84, 94, 94, 109, 109, 129, 141, 144, 144, 165, 183, 187, 190, 202, 207, 214, 215, 221, 228, 234, 237, 244, 246, 265, 265, 268, 269, 275, 287, 301, 301, 313, 316, 328, 336, 358, 389], "q = (0, 0, 1)": [59, 66, 74, 78, 85, 88, 88, 97, 104, 121, 125, 135, 155, 156, 162, 162, 184, 185, 209, 210, 216, 220, 226, 232, 234, 237, 240, 242, 265, 269, 271, 275, 279, 295, 298, 304, 311, 328, 337, 337, 354, 355], "q = (1/2, 1/2, 0)": [66, 66, 70, 70, 93, 93, 96, 96, 109, 109, 128, 128, 157, 157, 175, 175, 183, 183, 187, 187, 222, 222, 234, 234, 238, 238, 251, 251, 257, 257, 276, 276, 290, 290, 309, 309, 312, 312, 345, 345, 347, 347]}, "dispersion_cm-1": {"(ζ, 0, 0)": {"ζ = 0": [0, 0, 0, 55, 63, 79, 82, 96, 97, 99, 123, 124, 127, 129, 178, 188, 190, 197, 199, 202, 202, 206, 221, 230, 235, 239, 246, 248, 251, 254, 262, 280, 282, 305, 305, 309, 309, 326, 332, 358, 361, 363], "ζ = 1/2*": [44, 61, 68, 69, 82, 85, 88, 94, 98, 102, 124, 129, 160, 167, 179, 186, 189, 194, 194, 195, 200, 219, 221, 227, 232, 242, 246, 250, 261, 269, 272, 273, 281, 293, 306, 306, 310, 322, 336, 344, 353, 364], "ζ = 1": [59, 66, 74, 78, 85, 88, 88, 97, 104, 121, 125, 135, 155, 156, 162, 162, 184, 185, 209, 210, 216, 220, 226, 232, 234, 237, 240, 242, 265, 269, 271, 275, 279, 295, 298, 304, 311, 328, 337, 337, 354, 355]}, "(0, ζ, 0)": {"ζ = 0": [0, 0, 0, 55, 63, 79, 82, 96, 97, 99, 123, 124, 127, 129, 178, 188, 190, 197, 199, 201, 206, 212, 221, 231, 234, 240, 246, 248, 251, 254, 262, 263, 280, 282, 305, 309, 309, 317, 326, 361, 363, 386], "ζ = 1/2*": [55, 59, 67, 68, 79, 88, 95, 97, 107, 116, 117, 118, 141, 147, 178, 181, 185, 193, 205, 205, 208, 219, 220, 232, 233, 235, 246, 250, 259, 260, 267, 272, 274, 290, 305, 308, 308, 310, 325, 347, 356, 381], "ζ = 1": [59, 66, 74, 78, 85, 88, 88, 97, 104, 121, 125, 135, 155, 156, 162, 162, 184, 185, 209, 210, 216, 220, 226, 232, 234, 237, 240, 242, 265, 269, 271, 275, 279, 295, 298, 304, 311, 328, 337, 337, 354, 355]}, "(0, 0, ζ)": {"ζ = 0": [0, 0, 0, 55, 63, 79, 82, 96, 97, 99, 123, 124, 127, 129, 178, 188, 190, 197, 201, 202, 206, 212, 230, 231, 235, 235, 240, 246, 248, 251, 262, 276, 282, 290, 305, 309, 309, 317, 332, 360, 361, 378], "ζ = 1/2*": [42, 44, 64, 69, 73, 84, 84, 94, 100, 101, 125, 130, 131, 134, 187, 187, 191, 197, 201, 207, 208, 208, 228, 231, 232, 233, 237, 253, 259, 260, 265, 272, 278, 294, 301, 301, 316, 321, 331, 352, 361, 367], "ζ = 1": [59, 66, 74, 78, 85, 88, 88, 97, 104, 121, 125, 135, 155, 156, 162, 162, 184, 185, 209, 210, 216, 220, 226, 232, 234, 237, 240, 242, 265, 269, 271, 275, 279, 295, 298, 304, 311, 328, 337, 337, 354, 355]}}, "density_of_states": {"bin_width_cm-1": 20, "percent_of_modes": [0, 0, 3, 7, 10, 4, 4, 4, 3, 9, 7, 9, 6, 9, 4, 9, 3, 5, 2, 0]}, "mean_frequency_cm-1": 205, "mean_frequency_by_element_cm-1": {"Zn": 136, "Sc": 206, "In": 116, "S": 245}, "debye_temperature_of_the_mean_frequency_K": 394, "widest_gap_cm-1": 0, "zero_point_energy_meV_per_atom": 38.2, "vibrational_free_energy_meV_per_atom": {"50 K": 38, "100 K": 35, "200 K": 19, "298 K": -7, "600 K": -128, "1000 K": -347}, "vibrational_entropy_J_per_K_mol_atoms": {"50 K": 2.8, "100 K": 9.0, "200 K": 20.9, "298 K": 29.5, "600 K": 46.1, "1000 K": 58.7}, "isochoric_heat_capacity_J_per_K_mol_atoms": {"50 K": 5.5, "100 K": 13.1, "200 K": 20.4, "298 K": 22.7, "600 K": 24.4, "1000 K": 24.7}, "isochoric_specific_heat_at_298_K_J_per_g_K": 0.45, "mean_on_site_force_constant_N_per_m": {"Zn": 85, "Sc": 133, "In": 125, "S": 123}, "rms_displacement_along_one_axis_at_298_K_Å": {"Zn": 0.102, "Sc": 0.096, "In": 0.102, "S": 0.091}, "rms_displacement_along_one_axis_at_0_K_Å": {"Zn": 0.048, "Sc": 0.049, "In": 0.041, "S": 0.051}, "rms_displacement_by_axis_at_298_K_Å": {"Zn": {"a": 0.104, "b": 0.101, "c": 0.102}, "Sc": {"a": 0.09, "b": 0.1, "c": 0.098}, "In": {"a": 0.106, "b": 0.091, "c": 0.107}, "S": {"a": 0.09, "b": 0.09, "c": 0.092}}}, "structure": {"cell": {"a": 7.419, "b": 7.496, "c": 10.636}, "sites": [["Zn", "4e", 0, 0.25, 0.6273], ["Sc", "4c", 0.25, 0.25, 0.25], ["In", "4a", 0, 0, 0], ["S", "8h", 0, 0.0109, 0.2492], ["S", "8i", 0.2438, 0.25, 0.0062]], "relaxed_in": "r²SCAN", "starting_structure": "a calculated one from the Alexandria database"}, "ground_state": {"method": "r²SCAN", "program": "dft", "energy_above_hull_meV_per_atom": 20, "magnetic_order": "none"}, "notes_on_the_results": {"notes": ["The zone's boundary is listed only where a wave doubles the cell. The softest mode there has 77% of its kinetic energy on In and 18% on S. In moves furthest.", "The spectrum has no gap wider than 6 cm⁻¹."]}, "run_times": {"this_property": ["r²SCAN single point (14 atoms, 128 k-points): 21 s on 4 vCPUs (AMD EPYC).", "r²SCAN single point, 64 runs: from 10 s (14 atoms, 128 k-points) to 42 s (28 atoms, 64 k-points) on 16 vCPUs (AMD EPYC), summing to 26 min.", "r²SCAN DFPT permittivity and Born charges with their ground state (14 atoms, 48 k-points, 5×5×5 k-mesh for the density and further k-points of its own for the field's response): 45 s on 16 vCPUs (AMD EPYC).", "phonopy, phonon spectrum and thermal properties from given force constants (14 atoms): 6 s on 4 vCPUs (Intel Xeon).", "phonopy, phonon density of states from given force constants (14 atoms): 3 s on 4 vCPUs (Intel Xeon).", "phonopy, phonon dispersion from given force constants (14 atoms): 1 s on 4 vCPUs (Intel Xeon).", "Together these used 7.2 vCPU-hours."]}}